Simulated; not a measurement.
{"formula": "KZnMnCl5", "space_group": "C2/c", "property": "Bader charges", "method": {"name": "r²SCAN+U+rVV10 (U = 1.7 eV on Mn), with Bader's analysis of the density", "program": "our DFT code", "known_error": "In our tests on over 100 crystals, our DFT code's and VASP's mean charges of an element differed by 0.01 e in the median, and by about 0.3 e at most, in perchlorates, where our DFT code's match a calculation with all the electrons."}, "notes": ["A Bader charge is not an oxidation state: in a salt it's usually smaller, and in an alloy it also counts how the atoms share the space.", "Our own script averages the atoms' charges, and gives any maximum of the density on a bond between two like atoms of a non-metal or metalloid to those atoms.", "The remaining notes are on the crystal's structure and ground state.", "In our tests on five chlorides and bromides, the gap in r²SCAN with a U was up to 1.5 eV too narrow.", "r²SCAN+U+rVV10 can choose the wrong magnetic order, or give one to a crystal that really has none."], "structure": {"cell": {"a": 8.501, "b": 11.373, "c": 9.056, "beta": 112.07}, "sites": [["K", "4e", 0, 0.3467, 0.25], ["Zn", "4e", 0, 0.6856, 0.25], ["Mn", "4a", 0, 0, 0], ["Cl", "4e", 0, 0.0771, 0.25], ["Cl", "8f", 0.1182, 0.2043, 0.6118], ["Cl", "8f", 0.1871, 0.4296, 0.9428]], "relaxed_in": "r²SCAN+U+rVV10 (U = 1.7 eV on Mn)", "starting_structure": "a calculated one from the Alexandria database"}, "values": {"mean_charges_e": {"K": 0.87, "Zn": 1.18, "Mn": 1.47, "Cl": -0.71}, "mean_basin_volumes_Å3": {"K": 21.2, "Zn": 12.5, "Mn": 11.5, "Cl": 31.5}}, "ground_state": {"method": "r²SCAN+U+rVV10", "program": "our DFT code", "energy_above_hull_meV_per_atom": 9, "magnetic_order": "antiferromagnetic"}, "run_times": {"this_property": ["Our DFT code, r²SCAN+U+rVV10 single point with Bader charges (32 atoms, 48 k-points, spin-polarised): 90 s on 16 vCPUs (Intel Xeon)."]}}